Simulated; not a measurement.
{"formula": "Y3Rh8Sn", "space_group": "R3m", "property": "relaxed structure and formation energy", "method": {"name": "r²SCAN", "program": "dft", "known_error": "On alloys and other crystals with few anions or none in our tests, it missed measured formation enthalpies by 0.05 eV per atom and volumes by 1.5% on average. Its competing phases and elements may have used any of our builds. Put on one zero, their energies agreed within 0.13 meV per atom in nine of ten, but about one magnetic run in fifty ended in another state."}, "notes": ["A learned potential took the relaxation's first steps, and DFT finished it. No distortion of lower symmetry was looked for, except any that an order of spins or orbitals brings, so the crystal may be unstable against one.", "The values with spin–orbit coupling rest on a further run, with no atom moved. All the others leave it out.", "The hull is built from a list of measured and predicted phases of these elements, in the same method. Most of those were relaxed by a learned potential and then loosely by DFT, which in a few left the potential's cell as it was.", "In our tests the cohesive energies of 22 transition metals missed by 0.4 eV per atom on average, and a compound carries its elements' errors in proportion.", "The states at the Fermi level are averaged over about 0.1 eV.", "A label such as Y1 counts that element's sites, in the structure's order.", "The formation energy is relative to hcp Y (ferromagnetic in r²SCAN, unlike the real metal; the moments lower that metal by about 40 meV per Y atom), fcc Rh and grey Sn.", "Our list of phases has no other structure of this formula, so none was compared.", "r²SCAN puts grey tin, the reference for Sn, about 0.1 eV per atom too far below white tin, the metal (against the real difference in Mehl et al., arXiv:2010.07168). So a metal's formation energy can be about 0.1 eV too high for each Sn atom, as our fit to measured intermetallics also finds, with a wide scatter. That changes its energy above the hull only where elemental Sn is a competing phase."], "values": {"formation_energy_eV_per_atom": -0.635, "energy_above_hull_meV_per_atom": 45, "cohesive_energy_eV_per_atom": 5.56, "band_gap_eV": 0.0, "states_at_fermi_level_per_eV_per_atom": 0.71, "unenhanced_sommerfeld_coefficient_mJ_per_K2_per_mol_of_atoms": 1.67, "density_g_per_cm3": 9.65, "volume_Å3_per_atom": 17.33, "magnetic_order": "none", "formation_energy_with_spin_orbit_eV_per_atom": -0.633, "band_gap_with_spin_orbit_eV": 0.0, "states_at_fermi_level_with_spin_orbit_per_eV_per_atom": 0.69, "dimensions_of_bonding": 3, "is_polar": true, "nearest_neighbours_Å": {"Rh–Rh": 2.62, "Y–Rh": 3.02, "Rh–Sn": 3.03}, "neighbours": {"Y1": "12 Rh (3 at 3.02, 3 at 3.08 and 6 at 3.14 Å), 3 Sn at 3.18 Å and 1 Y at 3.31 Å", "Y2": "12 Rh (9 at 3.09 and 3 at 3.12 Å) and 4 Y (3 at 3.28 and 1 at 3.31 Å)", "Y3": "12 Rh (6 at 3.03, 3 at 3.12 and 3 at 3.22 Å), 1 Sn at 3.17 Å and 3 Y at 3.28 Å", "Rh1": "6 Rh (3 at 2.62 and 3 at 2.65 Å), 3 Sn at 3.08 Å and 3 Y at 3.08 Å [icosahedron]", "Rh2": "6 Rh (3 at 2.64 and 3 at 2.65 Å) and 6 Y (3 at 3.09 and 3 at 3.12 Å) [icosahedron]", "Rh3": "6 Rh (2 at 2.62, 1 at 2.64 and 3 at 2.65 Å), 1 Sn at 3.03 Å and 5 Y (2 at 3.09, 2 at 3.14 and 1 at 3.22 Å) [icosahedron]", "Rh4": "6 Rh at 2.62 to 2.65 Å, 4 Y (1 at 3.02, 2 at 3.03 and 1 at 3.12 Å) and 2 Sn at 3.12 Å [icosahedron]", "Sn": "12 Rh (3 at 3.03, 3 at 3.08 and 6 at 3.12 Å) and 4 Y (1 at 3.17 and 3 at 3.18 Å)"}, "lowest_mixture_of_other_formulas": [{"formula": "YRh2", "space_group": "Fd-3m", "share_of_atoms": 0.375, "formation_energy_eV_per_atom": -0.774, "structure_is_from": "the Materials Project"}, {"formula": "YRh3", "space_group": "P6_3/mmc", "share_of_atoms": 0.333, "formation_energy_eV_per_atom": -0.598, "structure_is_from": "the Materials Project"}, {"formula": "YRh4Sn2", "space_group": "Pnma", "share_of_atoms": 0.292, "formation_energy_eV_per_atom": -0.653, "structure_is_by_analogy": true}], "energy_above_that_mixture_meV_per_atom": 45}, "structure": {"cell": {"a": 5.274, "c": 25.908}, "sites": [["Y", "3a", 0, 0, 0], ["Y", "3a", 0, 0, 0.1278], ["Y", "3a", 0, 0, 0.5083], ["Rh", "3a", 0, 0, 0.3153], ["Rh", "3a", 0, 0, 0.8157], ["Rh", "9b", 0.1676, 0.8324, 0.3989], ["Rh", "9b", 0.167, 0.833, 0.8995], ["Sn", "3a", 0, 0, 0.6308]], "relaxed_in": "r²SCAN", "before_relaxation": {"source": "a calculated one from the Alexandria database", "space_group": "R3m", "cell": {"a": 5.313, "c": 26.204}, "sites": [["Y", "3a", 0, 0, 0], ["Y", "3a", 0, 0, 0.1278], ["Y", "3a", 0, 0, 0.508], ["Rh", "3a", 0, 0, 0.3156], ["Rh", "3a", 0, 0, 0.816], ["Rh", "9b", 0.1674, 0.8326, 0.3993], ["Rh", "9b", 0.167, 0.833, 0.8994], ["Sn", "3a", 0, 0, 0.6303]]}}, "notes_on_the_results": {"notes": ["No lower state came from starting with parallel or opposed spins."]}, "run_times": {"relaxation_and_ground_state": ["The learned potential PET-MAD, first guess at the structure, which DFT may not use (12 atoms): 10 s on 4 vCPUs (Intel Xeon).", "r²SCAN single point, 13 runs (12 atoms): from 17 s (49 k-points, spin-polarised) to 44 s (500 k-points) on 4 vCPUs (Intel Xeon), summing to 7.5 min.", "r²SCAN single point (12 atoms, 196 k-points, spin-polarised, light settings): 32 s on 16 vCPUs (AMD EPYC).", "r²SCAN relaxation, 2 runs (12 atoms, 5 steps): 16 s (196 k-points) and 31 s (500 k-points) on 16 vCPUs.", "r²SCAN single point with band energies (12 atoms, 256 k-points, bands at 150 k-points): 13 s on 16 vCPUs (AMD EPYC).", "r²SCAN single point with density of states (12 atoms, 108 k-points, 864-point k-mesh for the density of states): 13 s on 16 vCPUs (AMD EPYC).", "r²SCAN+SOC single point with density of states (12 atoms, 108 k-points, 864-point k-mesh for the density of states): 32 s on 16 vCPUs (AMD EPYC).", "Together these used 67 vCPU-minutes."]}}